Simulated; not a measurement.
{"formula": "SrLaAu10", "space_group": "Pmmm", "property": "electric field gradients and quadrupole couplings", "method": {"name": "r²SCAN", "program": "dft", "known_error": "These runs use's own PAW data, which differ from the ground state's."}, "notes": ["The gradients are for atoms at rest. Vzz is the tensor's principal value of largest size. A coupling is the size of eQVzz/h, for the isotope's tabulated quadrupole moment Q (Stone, IAEA, INDC(NDS)-0833, 2021). A site's number counts its element's sites in the structure's order.", "Spin–orbit coupling is left out, which can move the gradients at and beside Au. In our tests it moved some heavy elements' by next to nothing, and Bi's in Bi₂Se₃ by over half."], "caution": "Some of these results are doubtful; see the notes after them.", "values": {"sites": {"Sr": {"Vzz_1e21_V_per_m2": 6.23, "asymmetry": 0.1, "isotope": "87Sr", "quadrupole_coupling_size_MHz": 46.0, "highest_NQR_line_MHz": 7.65}, "La": {"Vzz_1e21_V_per_m2": 12.2, "asymmetry": 0.08, "isotope": "139La", "quadrupole_coupling_size_MHz": 60.7, "highest_NQR_line_MHz": 13.0}, "Au1": {"Vzz_1e21_V_per_m2": 22.5, "asymmetry": 0.62, "Vzz_axis": "along b", "isotope": "197Au", "quadrupole_coupling_size_MHz": 298, "highest_NQR_line_MHz": 158}, "Au2": {"Vzz_1e21_V_per_m2": 22.1, "asymmetry": 0.58, "Vzz_axis": "along b", "isotope": "197Au", "quadrupole_coupling_size_MHz": 292, "highest_NQR_line_MHz": 154}, "Au3": {"Vzz_1e21_V_per_m2": -22.1, "asymmetry": 0.1, "Vzz_axis": "along a", "isotope": "197Au", "quadrupole_coupling_size_MHz": 292, "highest_NQR_line_MHz": 146}, "Au4": {"Vzz_1e21_V_per_m2": -22.1, "asymmetry": 0.19, "Vzz_axis": "along a", "isotope": "197Au", "quadrupole_coupling_size_MHz": 293, "highest_NQR_line_MHz": 147}, "Au5": {"Vzz_1e21_V_per_m2": 22.9, "asymmetry": 0.58, "Vzz_axis": "at 60° to its shortest bond (to Au)", "isotope": "197Au", "quadrupole_coupling_size_MHz": 303, "highest_NQR_line_MHz": 160}}}, "structure": {"cell": {"a": 4.647, "b": 5.625, "c": 9.725}, "sites": [["Sr", "1a", 0, 0, 0], ["La", "1g", 0, 0.5, 0.5], ["Au", "1d", 0.5, 0, 0.5], ["Au", "1f", 0.5, 0.5, 0], ["Au", "2q", 0, 0, 0.3347], ["Au", "2r", 0, 0.5, 0.1681], ["Au", "4v", 0.5, 0.2525, 0.2533]], "relaxed_in": "r²SCAN", "starting_structure": "a calculated one from the Alexandria database"}, "ground_state": {"method": "r²SCAN", "program": "dft", "energy_above_hull_meV_per_atom": 34, "magnetic_order": "none"}, "notes_on_the_results": {"notes": ["By Löwdin's projections in the DFT code, Au1's d orbitals hold 9.72 electrons, and dxy + dx²−y² − (dxz + dyz)/2 − dz² is −0.01, with z along the axis of Vzz; Au4's d orbitals hold 9.71 electrons, and dxy + dx²−y² − (dxz + dyz)/2 − dz² is +0.02, with z along the axis of Vzz; Au5's d orbitals hold 9.72 electrons, and dxy + dx²−y² − (dxz + dyz)/2 − dz² is −0.02, with z along the axis of Vzz. These counts move charge from anions to cations, so they compare only between sites with like neighbours, and to about 0.03 electron. A positive imbalance makes Vzz more positive, but uneven p orbitals, which aren't counted, often outweigh it.", "The gradient at Au1, Au2, Au3, Au4 and Au5 is less sure than the known error says. Those of linear gold(I) were 11 to 38% too small, and those of square-planar gold(III) up to 1.9 mm/s off, most of all where the measured one is near zero.", "At Sr and La, a coarser mesh of k-points may change the gradient by up to a quarter, or by 0.04 × 10²¹ V/m² where it is small."]}, "run_times": {"this_property": ["r²SCAN single point with electric field gradients (12 atoms, 770 k-points): 1.9 min on 4 vCPUs (Intel Xeon).", "r²SCAN single point with electric field gradients on a coarser k-mesh as a check (12 atoms, 360 k-points): 43 s on 4 vCPUs (Intel Xeon).", "r²SCAN single point (12 atoms, 360 k-points): 12 s on 16 vCPUs (AMD EPYC).", "Together these used 14 vCPU-minutes."]}}